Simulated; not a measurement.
{"formula": "Sr3Cr2ZrO9", "space_group": "C2", "property": "magnetic ground state among collinear orders", "method": {"name": "r²SCAN+U (U = 1 eV on Cr)", "program": "dft", "known_error": "On oxides and halides with a U in our tests, it told rightly whether a magnet has a net moment or is an antiferromagnet in 158 of 184, missed measured ordered moments by 0.3 μB on average, and gave an order to 10 of 11 that really have none. Its competing phases and elements may have used any of our builds. Put on one zero, their energies agreed within 0.13 meV per atom in nine of ten, but about one magnetic run in fifty ended in another state."}, "notes": ["The moments are spins alone, and a site's is that within a sphere whose radius is about 0.4 of its atom's shortest bond.", "A label such as O1 counts that element's sites, in the structure's order.", "With a U, an order of the d orbitals can distort a crystal far more than it really does."], "caution": "Some of these results are doubtful; see the notes after them.", "structure": {"cell": {"a": 9.55, "b": 5.575, "c": 6.814, "beta": 90.83}, "sites": [["Sr", "2a", 0, 0, 0], ["Sr", "4c", 0.1679, 0.4989, 0.6769], ["Cr", "4c", 0.165, 0.4966, 0.1582], ["Zr", "2b", 0, 0.9994, 0.5], ["O", "2a", 0, 0.5065, 0], ["O", "4c", 0.0832, 0.2541, 0.32], ["O", "4c", 0.0843, 0.7364, 0.3225], ["O", "4c", 0.1781, 0.0008, 0.6751], ["O", "4c", 0.2484, 0.262, 0.0014]], "relaxed_in": "r²SCAN+U (U = 1 eV on Cr)", "starting_structure": "a calculated one from the Alexandria database"}, "values": {"magnetic_order": "antiferromagnetic", "kind_of_order_is_decided_in_this_method": true, "net_moment_μB_per_formula_unit": 0.0, "site_moments_μB": {"Cr": [1.64, -1.64], "O1": [0.07, -0.07]}, "list_of_orders": [{"order": "the ground state's order (spins opposed in half of the Cr–Cr pairs at 3.85 Å, all at 3.90 Å and 1/3 at 5.65 Å)", "energy_meV_per_magnetic_atom": -13.3}, {"order": "spins opposed in none of the Cr–Cr pairs at 3.85 Å, all at 3.90 Å and 2/3 at 5.65 Å", "energy_meV_per_magnetic_atom": -8.7}, {"order": "spins opposed in none of the Cr–Cr pairs at 3.85 Å, all at 3.90 Å and 1/3 at 5.65 Å", "energy_meV_per_magnetic_atom": -8.1}, {"order": "spins opposed in half of the Cr–Cr pairs at 3.85 Å, none at 3.90 Å and 2/3 at 5.65 Å", "energy_meV_per_magnetic_atom": -7.2}, {"order": "parallel spins", "energy_meV_per_magnetic_atom": 0}, {"order": "spins opposed in all of the Cr–Cr pairs at 3.85 Å, all at 3.90 Å and none at 5.65 Å", "energy_meV_per_magnetic_atom": 6.7}]}, "ground_state": {"method": "r²SCAN+U", "program": "dft", "energy_above_hull_meV_per_atom": 32}, "notes_on_the_results": {"notes": ["By their coarse meshes of k-points, the list's energies can be several meV off.", "The crystal's relaxation began in space group P-3m1 with 15 atoms in the primitive cell, and didn't keep that symmetry.", "Spins are parallel out to 3.79 Å, and opposed in all of the Cr–Cr pairs at 3.89 Å and in all at 5.53 Å. The pairs that O bridges at over 140° are Cr–O–Cr at 3.79 Å (177°), all parallel; and Cr–O–Cr at 3.89 Å (177°), all opposed.", "This is the lowest state found from 13 collinear starts. The list's distances and energies, per Cr, are from rougher runs with fewer k-points, on the structure to which parallel spins first relaxed. With the two compared states relaxed and with the full k-points, this state lies 19.7 meV per Cr below parallel spins. The list leaves out further states, from −6.6 up.", "Parallel spins gain 14.8 meV per Cr by a distortion that changes the crystal's symmetry, to which an opposed order led, and the comparison allows for that.", "The electrons with a U may settle in several states, and this is the lowest that a search found in this cell. The orbitals with a U have less symmetry than the starting structure, and the atoms were free to follow. A run that starts from free atoms' orbitals, with high parallel spins, ends instead in a metal. That lies 6 meV per atom above the lowest state that a search of the orbitals finds, with both on a starting guess that a learned potential had relaxed and DFT hadn't.", "In our tests on oxides of tetravalent or pentavalent Cr, so narrow a gap in r²SCAN with a U was typically a quarter of HSE06's. So it may be several times too narrow, though the only one that we could set against measurement was too wide."]}}